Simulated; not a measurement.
{"formula": "FeCoNiIr", "space_group": "Pmmm", "property": "band gap", "method": {"name": "HSE06, without phonons or spin–orbit coupling", "program": "dft", "known_error": "In our tests HSE06 closed several narrow gaps, of up to 0.3 eV, and an optical one of 0.75 eV. A zero can also be false where the real crystal has a lower symmetry."}, "notes": ["The remaining notes are on the crystal's structure and ground state.", "r²SCAN puts the magnetic metals Cr, Fe and Co too low in energy beside many of their compounds, so one that has been made can seem unstable, most of all where that element is among its competing phases.", "r²SCAN can give a metal moments that are too large, or that the real one lacks, and can choose the wrong order."], "structure": {"cell": {"a": 3.565, "b": 3.703, "c": 3.661}, "sites": [["Fe", "1a", 0, 0, 0], ["Co", "1f", 0.5, 0.5, 0], ["Ni", "1d", 0.5, 0, 0.5], ["Ir", "1g", 0, 0.5, 0.5]], "relaxed_in": "r²SCAN", "starting_structure": "a calculated one from the Alexandria database"}, "values": {"band_gap_eV": 0.0}, "ground_state": {"method": "r²SCAN", "program": "dft", "energy_above_hull_meV_per_atom": 45, "band_gap_eV": 0.0, "band_gap_with_spin_orbit_eV": 0.0, "magnetic_order": "ferromagnetic"}, "notes_on_the_results": {"notes": ["Neither spin has a gap at the Fermi level in HSE06."]}, "run_times": {"this_property": ["HSE06 single point with band energies (4 atoms, 288 k-points, bands at 8 k-points, spin-polarised): 23 s on 16 vCPUs (AMD EPYC).", "HSE06 single point (4 atoms, 288 k-points, spin-polarised): 21 s on 16 vCPUs (AMD EPYC).", "Together these used 12 vCPU-minutes."]}}